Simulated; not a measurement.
{"formula": "Sc6Ru5Si", "space_group": "Cmmm", "property": "optical response and colour of a metal", "method": {"name": "r²SCAN", "program": "dft", "known_error": "In our tests on 21 metals, its reflectance near 633 nm missed the measured one by 4 percentage points in the median, but by 19 to 28 in copper, TiN and AuAl₂, and in an earlier test by 38 in VN."}, "notes": ["The spectrum is that of independent particles, without local fields or spin–orbit coupling. The free electrons' damping isn't calculated, but taken as 0.1 eV. The transitions between bands are smeared by 0.1 eV, and their lifetimes, which would smooth peaks and dips, are left out.", "A reflectance is a flat surface's at normal incidence, and the colour is that of its mirror reflection in daylight. They and ε are means over polarisations. The film is free-standing and has that mean ε, and the sunlight is AM1.5G. The sphere is far smaller than the wavelength, and a value for a range is a mean over photon energy. The dip is the lowest clear local minimum from 390 to 750 nm, and its place is only rough.", "The lowest plasmon is taken as the first energy at which ε₁ rises through zero with an ε₂ under 2, or under 5 if that zero is sharp. The strongest peak of energy loss can lie far higher. Over 8 eV ε₁ often grazes zero, so the plasmon can be many eV wide, and another zero could have counted. Its energy hasn't been tested against measurement."], "values": {"unscreened_plasma_energy_of_free_electrons_eV": 4.46, "least_unscreened_plasma_energy_over_polarisations_eV": 3.86, "polarisation_of_plasmon_and_onset": "along c", "lowest_plasmon_eV": 13.01, "interband_onset_eV": null, "reflectance_percent": {"450 nm": 41, "550 nm": 45, "633 nm": 48, "650 nm": 49}, "permittivity_at_633_nm": {"ε1": 0.67, "ε2": 15}, "dip_in_reflectance": {"wavelength_nm": 460, "reflectance_percent": 41}, "interband_ε2": {"0.5 eV": 84, "0.75 eV": 54, "1 eV": 27, "1.25 eV": 19, "1.5 eV": 17, "2 eV": 15, "3 eV": 15, "5 eV": 12}, "colour_CIELAB": {"L*": 73, "a*": 1, "b*": 4, "C*": 5}, "sunlight_absorbed_by_an_opaque_piece_percent": 43, "daylight_through_a_10_nm_film_percent": 31, "width_of_hyperbolic_range_eV": 0.0, "absorption_of_a_small_sphere_in_water_um2_per_um3": {"400 to 700 nm": 14, "700 to 1350 nm": 6.8}, "mean_interband_ε2_from_800_to_2500_nm": 37}, "structure": {"cell": {"a": 4.504, "b": 13.566, "c": 6.463}, "sites": [["Sc", "4k", 0, 0, 0.2397], ["Sc", "8n", 0, 0.3298, 0.246], ["Ru", "2b", 0.5, 0, 0], ["Ru", "4i", 0, 0.1661, 0], ["Ru", "4j", 0, 0.1631, 0.5], ["Si", "2c", 0.5, 0, 0.5]], "relaxed_in": "r²SCAN", "starting_structure": "a calculated one from the Alexandria database"}, "ground_state": {"method": "r²SCAN", "program": "dft", "energy_above_hull_meV_per_atom": 32, "magnetic_order": "none"}, "notes_on_the_results": {"notes": ["The free electrons' plasma energy is 4.46 eV (4.2 along a, 3.9 along b and 5.2 along c). The plasmon is given for light polarised along c, where the crystal conducts best. That polarisation's ε₁ first rises through zero at 1.46 eV, but with an ε₂ of 15 that is too damped to count as a plasmon. The lowest zero that is sharp, or has little loss, is the plasmon at 13.01 eV.", "Up to 8 eV, the mean ε₂ of the transitions between bands has a local peak of 19 at 4.0 eV. For light polarised along c, the ε₂ of the transitions between bands is already over 1 at 0.3 eV, the lowest energy that is looked at, so no onset is given. A clear window, in which it stays under 1 just above the plasmon, is looked for only where the plasmon lies under 5 eV.", "At 633 nm, depending on the polarisation, it reflects 45% along a, 46% along b and 53% along c, a contrast of 8 points.", "The absorption of a small sphere of it in water has no strong, clear peak between 0.5 and 5 eV, but rises to 41 μm² per μm³ by 5 eV. The sphere's plasmon needs ε₁ near −3.5 and a small ε₂.", "From 1.47 eV to 1.93 eV, ε₁ is negative for one polarisation and positive for another, and that is the widest of several such stretches. But to count as hyperbolic it has to be larger in size than ε₂ in both, and no such range is 0.05 eV wide. Within that stretch it comes nearest at 1.68 eV, where ε is −4.1 + 15i along a, −3.9 + 16i along b and 3.5 + 19i along c."]}, "run_times": {"this_property": ["r²SCAN single point with independent-particle optics (12 atoms, 320 k-points, 80-point k-mesh for the optics, 191 bands, k·p interpolation between the k-points): 2.0 min on 4 vCPUs (AMD EPYC)."]}}